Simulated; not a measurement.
{"fragment": "CH3CCHCCH3", "formula": "C5H7", "face": "Ni₂Al₃(10-11)", "about": "Part of a network of reactions for the thermal atomic layer deposition of Ni2Al3 on itself. The slab was cut from the crystal at rev-vdW-DF2's lattice (a = 4.023, c = 4.895 Å), and is 8.5 Å thick, with its lowest 56% of atoms held and Al outermost. In rev-vdW-DF2 it had the lowest surface energy of 27 endings of 9 low-index faces that aren't polar, each in its smallest cell, at chemical potentials midway between those of the film's equilibria with its two neighbouring solids. In rev-vdW-DF2's tests of this slab with Cl, CO and an adatom, a finer k-mesh than the energies' moved an energy of adsorption by up to 0.01 eV (0.9%), a wider cell (where the site was the same) by 0.01 eV (0.9%), and more held layers by 0.04 eV (2.9%), where the percentages are of those energies' mean size.", "method": "Plane-wave PAW DFT. rev-vdW-DF2 made the structures and vibrations, from starts that learned potentials proposed, and r²SCAN+rVV10, optB88-vdW and RPBE are single points on those structures. optB88-vdW is close kin to rev-vdW-DF2, so their agreement shows little, and RPBE has no dispersion, so it binds large fragments too weakly. A star marks what is adsorbed. Each fragment is alone in its cell on a clean face, where a film that grows is crowded and rough. Energies are electronic, with no zero-point energy unless they say so. The slab is Al60Ni30, with its lowest 50 atoms held, in a cell of 1.21 nm² by 25 Å, with a dipole correction. Its k-mesh is 2×2 shifted for structures and 3×3 for energies, which are extrapolated from a Gaussian smearing of 0.2 eV. Each energy had a search for lower electronic states. rev-vdW-DF2's also tested for a magnet, and the other methods have spin only where it found one. Free molecules and solids were relaxed in rev-vdW-DF2 too, in cells and meshes of their own, and each method has one cutoff for them and the slab. Atoms count as bonded within 1.22 times the sum of their covalent radii plus 0.1 Å, and hollows of different stacking aren't told apart. Wavenumbers are with the slab held still, so by the reduced mass the stretch of a bond to one of its atoms is too low, by up to about half where that atom is much the lighter.", "search": "The learned potential PET-MAD relaxed 112 starts, which were made by docking it at random sites. It then tried 96 changes to the lowest. Another learned potential relaxed 144 more starts. DFT relaxed 2 of the proposed structures.", "known_errors": ["Against 9 binding energies of H, O and small molecules on Ru, Rh and Ir, derived from measurements, the mean absolute error was 0.33 eV (29% of the mean size) in rev-vdW-DF2, 0.49 (43%) in r²SCAN+rVV10, 0.33 (29%) in optB88-vdW and 0.29 (25%) in RPBE. In rev-vdW-DF2, all of them were too strong. RPBE's error is mostly that of NH₃ and two alkanes, which it binds too weakly or not at all. In rev-vdW-DF2, 7 differences between them of over 0.2 eV (0.61 on average) were 25% off, and 100% had the right sign. So rev-vdW-DF2 missed our pass mark (0.2 eV and 25%, with differences under 50% off and 85% right in sign). Trends between faces are barely tested. No measured case had a halogen, a precursor or a large ligand, or was on Mo or a compound.", "A random 75 early fragments were searched again, about three times as hard and from another seed. In rev-vdW-DF2 that found a state over 0.1 eV lower (3% of a mean formation energy) in 6 of them, by at most 0.8 eV. The larger ones among them had had about 50 to 65 starts on PET-MAD, where later ones have 112."], "first_starts_that_became_something_else_on_PET-MAD": {"CH3CCCCH3* + H*": 4, "cyclo[C(CH3)C(CH3)CH]*": 4}, "formation_energy_eV": {"reaction": "5 CH4(g) → CH3CCHCCH3* + 6.5 H2(g)", "rev-vdW-DF2": 3.72, "r²SCAN+rVV10": 4.25, "optB88-vdW": 3.59, "RPBE": 5.23, "range": "1.64 eV, 39% of their mean size (0.66 eV without RPBE)", "signs": "agree"}, "in_rev-vdW-DF2": {"bonded": "C to 2 Al (×2)", "bonds_to_the_slab_Å": {"C5–Al(s)": [2.06, 2.12], "C8–Al(s)": [2.04, 2.14]}, "own_bonds_Å": {"C1–C5": 1.53, "C5–C6": 1.41, "C6–C8": 1.41, "C8–C9": 1.53}, "bader_charge_e": -2.28, "bader_charges_e": {"C1": 0.02, "C5": -1.08, "C6": -0.04, "C8": -1.08, "C9": 0.02}, "work_function_eV": {"clean": 3.87, "with_it": 3.66}, "largest_move_of_a_slab_atom_Å": 0.28, "wavenumbers_cm-1": "117 124 139 142 161 190 238 244 300 330 383 502 547 906 910 926 992 1014 1023 1067 1235 1248 1339 1346 1419 1421 1424 1431 1433 2887 2888 2894 2934 2938 2956 2957", "poses_and_their_eV_above_it_on_the_structures_mesh": [["C to 2 Al (×2)", 0.0], ["C to 2 Al (×2)", 0.02]], "structure_Å": "C1 0.00 0.00 2.66; H2 -0.15 0.97 2.15; H3 -0.91 -0.19 3.26; H4 0.84 0.14 3.36; C5 0.28 -1.14 1.67; C6 0.60 -2.37 2.28; H7 0.67 -2.36 3.39; C8 0.83 -3.62 1.67; C9 1.10 -4.78 2.64; H10 0.24 -4.96 3.30; H11 1.99 -4.59 3.27; H12 1.30 -5.73 2.11; Al(s) -1.13 -1.26 0.10; Al(s) 1.51 -0.63 0.10; Al(s) 2.26 -3.46 0.09; Al(s) -0.36 -4.07 0.07"}, "run_times": ["a search for a fragment's poses with the learned potential PET-MAD (102 atoms): 762 s on 16 vCPUs (Intel Xeon).", "relaxations with a learned potential, and not DFT (102 atoms): 23 s on one shared H100.", "rev-vdW-DF2 relaxation of a slab, 3 runs (90 to 102 atoms): 31 to 89 s each on 16 vCPUs (AMD EPYC, Intel Xeon).", "rev-vdW-DF2 single point on a slab, with a search for lower electronic states, 3 runs (90 to 102 atoms): 43 to 650 s each on 16 vCPUs (AMD EPYC, Intel Xeon).", "r²SCAN+rVV10 single point on a slab, with a search for lower electronic states, 2 runs (90 to 102 atoms): 135 to 142 s each on 16 vCPUs (AMD EPYC).", "optB88-vdW single point on a slab, with a search for lower electronic states, 2 runs (90 to 102 atoms): 32 to 72 s each on 16 vCPUs (AMD EPYC, Intel Xeon).", "RPBE single point on a slab, with a search for lower electronic states, 2 runs (90 to 102 atoms): 37 to 42 s each on 16 vCPUs (AMD EPYC, Intel Xeon).", "rev-vdW-DF2 force constants of an adsorbate by finite differences in the DFT code, 2 runs (102 atoms): 597 to 1,016 s each on 16 vCPUs (AMD EPYC, Intel Xeon)."]}